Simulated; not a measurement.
{"step": "cyclo[C(CHC)CHCHCHCH]* → CHCHCHCHCCHC*", "face": "Ir(111)", "about": "Part of a network of reactions for the thermal atomic layer deposition of Ir on itself. The slab was cut from the crystal at rev-vdW-DF2's lattice (a = 3.859 Å), and is 11.1 Å thick, with its lowest 67% of atoms held. In rev-vdW-DF2's tests of this slab with Cl, CO and an adatom, a finer k-mesh than the energies' moved an energy of adsorption by up to 0.02 eV (1.0%), a wider cell (where the site was the same) by 0.05 eV (2.3%), and more held layers by 0.06 eV (2.9%), where the percentages are of those energies' mean size.", "method": "Plane-wave PAW DFT in our DFT code. rev-vdW-DF2 made the structures and vibrations, from starts that learned potentials proposed, and r²SCAN+rVV10, optB88-vdW and RPBE are single points on those structures. optB88-vdW is close kin to rev-vdW-DF2, so their agreement shows little, and RPBE has no dispersion, so it binds large fragments too weakly. A star marks what is adsorbed. Each fragment is alone in its cell on a clean face, where a film that grows is crowded and rough. Energies are electronic, with no zero-point energy unless they say so. The slab is Ir96, with its lowest 64 atoms held, in a cell of 1.03 nm² by 27.5 Å, with a dipole correction. Its k-mesh is 2×2 shifted for structures and 3×3 shifted for energies, which are extrapolated from a Gaussian smearing of 0.2 eV. Each energy had a search for lower electronic states. rev-vdW-DF2's also tested for a magnet, and the other methods have spin only where it found one. Wavenumbers are with the slab held still, so by the reduced mass the stretch of a bond to one of its atoms is too low, by up to about half where that atom is much the lighter. Reactants and products are each at their lowest found, and apart, from runs that aren't among those timed here. Atoms count as bonded within 1.22 times the sum of their covalent radii plus 0.1 Å, and hollows of different stacking aren't told apart.", "search": "The learned potential PET-MAD began 18 scans and 40 guesses with the bonds half made, and refined the lowest, which it also tried at 24 other places. Another learned potential climbed from 32 copies of the lowest tops. DFT tried 2 of the lowest paths, and a lower one may exist. Moves between sites and conformers are taken to be faster than the step. One calculator jumped between all these structures, which is the likely cause of any warning on its trajectory's energy.", "known_errors": ["Against 15 barriers of small molecules on Ru, Rh, Ir and NiAl, derived from measurements (three are those of functionals that match molecular beams, one of them RPBE), the mean absolute error was 0.41 eV (46% of the mean size) in rev-vdW-DF2, 0.50 (55%) in r²SCAN+rVV10, 0.35 (39%) in optB88-vdW and 0.16 (18%) in RPBE. On average rev-vdW-DF2 put the 7 from the gas 0.56 eV (77%) too low, the 5 splittings on the surface 0.29 eV (31%) too low and the 3 recombinations 0.28 eV (22%) too high. In rev-vdW-DF2, 29 differences between them of over 0.2 eV (0.87 on average) were 58% off, and 86% had the right sign. So rev-vdW-DF2 missed our pass mark (0.2 eV and 25%, with differences under 50% off and 85% right in sign). RPBE met it. Trends between faces are barely tested. No measured case had a halogen, a precursor or a large ligand, or was on Mo or a silicide.", "A random 162 steps were searched again on PET-MAD alone, about three times as hard and from another seed. In rev-vdW-DF2 its top was over 0.1 eV lower (about 14% of a typical barrier) in 24, and that much higher in 11. Only 10 of the lower ones were converged saddles that lead to the products, and those were at most 0.5 eV lower.", "As a test of the program alone, VASP made r²SCAN+rVV10 single points on the same structures for 1099 steps of smaller fragments without spin. Its barriers differed from our DFT code's by a mean 0.004 eV (0.6% of their mean size), and by at most 0.03."], "outcome": "The top is a saddle that was converged on DFT's forces, with a negative curvature along its mode. DFT relaxations from its two sides gave the structures before and after it. Those could stop at 0.05 eV/Å, so either may be a shelf and no true minimum.", "top_above_the_reactants_eV": {"rev-vdW-DF2": 1.24, "r²SCAN+rVV10": 1.3, "optB88-vdW": 1.28, "RPBE": 1.26, "range": "0.06 eV, 5% of their mean size (0.06 eV without RPBE)"}, "reaction_energy_eV": {"rev-vdW-DF2": 0.03, "r²SCAN+rVV10": -0.06, "optB88-vdW": 0.08, "RPBE": 0.06, "range": "0.14 eV, of values near zero (0.14 eV without RPBE)", "signs": "differ"}, "rates": {"about": "By transition-state theory, at kT/h over the highest in free energy of the top and the two sides, with no tunnelling, diffusion or count of equivalent paths. Where two fragments meet, a constant is per site, and is to be multiplied by both coverages. The adsorbate's atoms vibrate harmonically on a rigid slab, with imaginary modes and those under 50 cm⁻¹ raised to that, which understates the entropy of what is loosely bound.", "°C": [200, 300, 400], "forward": {"rev-vdW-DF2_zero_point_change_to_the_top_eV": -0.08, "rev-vdW-DF2_prefactor_over_the_top_at_300_°C_per_s": "9.0e+12", "log10_rate_constant_per_s": {"rev-vdW-DF2": [0.5, 2.7, 4.3], "r²SCAN+rVV10": [-0.1, 2.2, 3.9], "optB88-vdW": [0.1, 2.4, 4.0], "RPBE": [0.4, 2.6, 4.2], "range": [0.6, 0.5, 0.4], "range_without_RPBE": [0.6, 0.5, 0.4]}}, "backward": {"rev-vdW-DF2_zero_point_change_to_the_top_eV": -0.05, "rev-vdW-DF2_prefactor_over_the_top_at_300_°C_per_s": "1.2e+13", "log10_rate_constant_per_s": {"rev-vdW-DF2": [0.5, 2.8, 4.4], "r²SCAN+rVV10": [-0.9, 1.6, 3.3], "optB88-vdW": [0.8, 3.0, 4.5], "RPBE": [0.7, 2.9, 4.5], "range": [1.7, 1.4, 1.2], "range_without_RPBE": [1.7, 1.4, 1.2]}}}, "in_rev-vdW-DF2": {"apart": {"cyclo[C(CHC)CHCHCHCH]*": "C to 3 Ir; C to 1 Ir (×6)", "CHCHCHCHCCHC*": "C to 3 Ir; C to 1 Ir (×4); C to 2 Ir (×2)"}, "along_the_path": {"before": {"eV_against_the_top_on_the_structures_mesh": -1.16, "parting_C4–C11_Å": 1.45, "bonded": "C to 3 Ir; C to 1 Ir (×6)"}, "top": {"eV_against_the_top_on_the_structures_mesh": 0.0, "parting_C4–C11_Å": 1.96, "bonded": "C to 3 Ir; C to 1 Ir (×6)"}, "after": {"eV_against_the_top_on_the_structures_mesh": -1.2, "parting_C4–C11_Å": 2.79, "bonded": "C to 3 Ir; C to 1 Ir (×4); C to 2 Ir (×2)"}}, "at_the_top": {"bonds_to_the_slab_Å": {"C1–Ir(s)": [1.97, 2.08, 2.11], "C2–Ir(s)": [2.2], "C4–Ir(s)": [2.08], "C5–Ir(s)": [2.15], "C7–Ir(s)": [2.23], "C9–Ir(s)": [2.22], "C11–Ir(s)": [2.06]}, "own_bonds_Å": {"C1–C2": 1.45, "C2–C4": 1.48, "C4–C5": 1.48, "C5–C7": 1.48, "C7–C9": 1.43, "C9–C11": 1.47}, "bader_charge_e": -0.61, "bader_charges_e": {"C1": -0.38, "C2": -0.06, "C4": -0.12, "C5": -0.07, "C7": -0.07, "C9": -0.06, "C11": -0.19}, "work_function_eV": {"clean": 5.75, "with_it": 4.59}, "d_band_centre_of_the_bonded_atoms_when_clean_eV": -2.13, "largest_move_of_a_slab_atom_Å": 0.21, "wavenumbers_cm-1": "610i 153 194 234 358 386 414 464 469 510 541 574 589 630 716 744 814 833 854 910 941 971 1000 1067 1086 1121 1142 1259 1270 1302 1346 3008 3020 3061 3070 3088", "structure_Å": "C1 0.00 0.00 1.34; C2 0.88 0.87 2.10; H3 1.53 0.46 2.88; C4 0.93 2.33 1.85; C5 2.20 3.06 2.10; H6 2.93 2.60 2.77; C7 1.99 4.52 2.22; H8 2.76 5.13 2.70; C9 0.62 4.92 2.21; H10 0.28 5.81 2.75; C11 -0.32 3.83 1.90; H12 -1.20 3.63 2.53; Ir(s) 1.54 0.58 0.02; Ir(s) 0.08 -1.74 0.20; Ir(s) -1.38 0.59 0.06; Ir(s) 0.04 2.95 0.08; Ir(s) 2.87 2.94 0.05; Ir(s) 1.49 5.33 0.21"}}, "run_times": ["a search for a fragment's poses with the learned potential PET-MAD (108 atoms): 758 s on 16 vCPUs (AMD EPYC).", "a search for a step's saddles with the learned potential PET-MAD (108 atoms): 1,129 s on 16 vCPUs (AMD EPYC).", "rev-vdW-DF2 search for a saddle and its ends in our DFT code, with the learned potential PET-MAD choosing the steps (108 atoms): 1,032 s on 16 vCPUs (AMD EPYC).", "rev-vdW-DF2 relaxation of a slab in our DFT code (96 atoms): 58 s on 16 vCPUs (AMD EPYC).", "rev-vdW-DF2 single point on a slab in our DFT code, with a search for lower electronic states, 3 runs (96 to 108 atoms): 30 to 789 s each on 16 vCPUs (AMD EPYC).", "r²SCAN+rVV10 single point on a slab in our DFT code, with a search for lower electronic states, 2 runs (96 to 108 atoms): 206 to 341 s each on 16 vCPUs (AMD EPYC).", "optB88-vdW single point on a slab in our DFT code, with a search for lower electronic states, 2 runs (96 to 108 atoms): 52 to 125 s each on 16 vCPUs (AMD EPYC).", "RPBE single point on a slab in our DFT code, with a search for lower electronic states, 2 runs (96 to 108 atoms): 39 to 115 s each on 16 vCPUs (AMD EPYC).", "searches for saddles and their ends with a learned potential, and not DFT (108 atoms): 7 s on one shared H100.", "rev-vdW-DF2 force constants of an adsorbate by finite differences in our DFT code, 2 runs (108 atoms): 1,097 to 1,128 s each on 16 vCPUs (AMD EPYC)."]}